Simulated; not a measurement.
{"material": "amorphous La₈₁Si₁₉ oxide", "nominal_atomic_percent": {"La": 31.21, "O": 61.46, "Si": 7.32}, "how_its_cells_were_made": "The learned potential PET-MAD-S 1.6 cooled 6 melts of about 102 atoms (starting temperature 3700 to 3800 K) at 80 to 83 K/ps, with its pressure corrected to DFT's, to 45% of their starting temperature, and then to 300 K in a few ps. VASP, in r²SCAN+rVV10 without spin, then relaxed each glass's atoms and volume at 0 K. Springs kept the hot anions from pairing. So fast a quench leaves more disorder than a real glass has, and the composition may really crystallise or unmix.", "cell": "Number 3 of 6. One cell's values scatter about the glass's.", "atoms_in_the_cell": {"La": 32, "O": 62, "Si": 7}, "structure": {"method": "A learned potential's quench, last relaxed in r²SCAN+rVV10 by our DFT code.", "cubic_cell_side_angstrom": 11.682, "positions_angstrom": {"La": [[7.95, 8.57, 8.99], [5.75, 6.85, 6.45], [10.8, 6.97, 3.0], [3.86, 10.52, 4.98], [1.77, 10.38, 8.4], [8.47, 2.46, 11.45], [6.06, 0.3, 2.24], [0.06, 7.89, 10.0], [11.3, 4.19, 8.93], [0.42, 10.21, 2.79], [5.61, 5.97, 10.71], [7.65, 9.79, 4.86], [7.75, 4.8, 3.68], [9.04, 6.34, 11.58], [5.59, 11.62, 8.1], [0.07, 4.18, 5.03], [2.16, 1.85, 2.73], [2.95, 5.33, 8.43], [9.96, 6.85, 6.76], [10.86, 10.32, 6.03], [4.93, 2.41, 5.15], [9.87, 1.23, 3.28], [9.33, 0.66, 8.51], [3.2, 10.24, 0.08], [3.5, 5.41, 4.04], [1.59, 7.63, 6.02], [6.37, 7.76, 2.07], [2.1, 5.13, 0.44], [9.11, 10.28, 0.76], [1.47, 1.47, 6.55], [0.28, 0.69, 11.33], [7.37, 4.06, 8.24]], "O": [[4.1, 10.14, 9.31], [6.82, 0.56, 4.61], [2.15, 0.7, 9.67], [3.96, 8.02, 10.85], [5.69, 2.88, 0.33], [10.67, 8.83, 1.65], [9.27, 3.7, 1.85], [1.24, 5.9, 3.99], [7.79, 6.15, 7.29], [3.73, 3.76, 2.03], [7.15, 7.65, 11.46], [0.55, 0.89, 4.32], [11.34, 8.32, 4.82], [4.06, 0.77, 3.62], [3.86, 6.84, 2.08], [6.04, 5.13, 1.65], [9.59, 8.64, 10.6], [1.91, 8.62, 1.68], [7.24, 9.92, 2.41], [4.96, 0.38, 0.01], [1.09, 9.99, 10.6], [1.12, 5.75, 10.11], [1.98, 2.68, 11.36], [11.45, 2.91, 6.9], [2.59, 3.16, 4.9], [8.97, 0.39, 6.09], [11.55, 0.06, 7.85], [3.64, 4.95, 10.68], [5.59, 7.92, 8.78], [2.89, 8.0, 8.39], [1.88, 11.64, 1.4], [7.64, 4.76, 10.55], [0.44, 5.65, 6.95], [4.24, 2.21, 9.83], [2.04, 3.11, 8.66], [9.26, 2.89, 9.07], [6.88, 1.89, 6.89], [6.05, 2.81, 2.91], [9.71, 0.39, 10.76], [9.84, 5.53, 4.72], [3.88, 0.72, 6.59], [6.7, 7.62, 4.39], [10.87, 0.03, 1.56], [5.32, 5.11, 8.41], [11.23, 5.43, 1.07], [5.63, 9.93, 6.29], [8.45, 2.68, 4.83], [6.69, 1.6, 9.97], [8.15, 0.87, 1.54], [9.82, 10.68, 3.9], [8.94, 8.99, 6.69], [3.05, 8.3, 4.14], [3.48, 6.19, 6.23], [10.08, 6.22, 9.15], [5.7, 4.72, 5.05], [0.1, 3.19, 2.44], [10.85, 3.11, 11.55], [0.05, 8.63, 7.81], [7.58, 10.73, 8.77], [4.35, 9.48, 2.22], [8.54, 6.59, 2.2], [1.76, 10.26, 5.99]], "Si": [[5.34, 3.68, 1.74], [5.37, 1.73, 10.89], [2.6, 2.24, 9.92], [7.82, 1.42, 5.62], [3.25, 8.28, 2.52], [10.81, 3.86, 1.32], [4.16, 8.49, 9.31]]}}, "density": {"method": "The volume that VASP's r²SCAN+rVV10 gave after the learned potential's quench.", "known_error": "It was 4% from the measured density (root mean square) in 45 oxide glasses and dense films.", "g_per_cm3": 5.87}, "thermal_conductivity": {"method": "Calculated by the harmonic theory of Allen and Feldman, in r²SCAN+rVV10 without spin, by our plane-wave PAW DFT code. That relaxed the cell's atoms again at its volume, to 0.003 eV/Å, and found its force constants by perturbation theory, at 500 eV and Γ. They were interpolated to 4×4×4 wavevectors, with the long-ranged forces of the Born charges. A mode's diffusivity sums its couplings to the others by the heat flux, and we gave that sum's delta function a Gaussian's standard deviation of 0.85 meV, which is four spacings of the lower half of the modes. The modes have Bose–Einstein statistics, and the structure is frozen at every temperature. Anharmonicity, the long free paths of sound waves, any electrons' heat and a film's interfaces are left out.", "known_error": "It usually reads low, and it failed its check on films. For about 55 bulk oxide glasses at room temperature, it gave a median 0.8 of the measured value, and 0.65 to 1.1 for eight in ten. About a quarter of those were measured as diffusivities, which we multiplied by our own heat capacities. For 19 oxide and nitride films the median was 0.8 too, but that range was 0.5 to 1.6, and it predicted the changes between one laboratory's films no better than assuming none. In–Zn and In–Ga–Zn oxides read 0.45 to 0.75, and no oxide of Hf or Zr could be checked. Other temperatures are nearly unchecked, and the cold values can be much lower still, as Si₃N₄'s was at 100 K.", "at_300_k_w_per_m_k": 0.703, "along_x_y_and_z_at_300_k_w_per_m_k": [0.741, 0.707, 0.662], "by_temperature_w_per_m_k": {"100 K": 0.422, "150 K": 0.543, "200 K": 0.621, "250 K": 0.67, "300 K": 0.703, "400 K": 0.743, "500 K": 0.763, "600 K": 0.776}}, "dielectric_response": {"method": "Perturbation theory in r²SCAN+rVV10 by our DFT code, on a shifted 2×2×2 mesh, with the ions' part from the harmonic modes at Γ. One soft mode can dominate that part in a cell.", "known_error": "These weren't themselves checked against measurements. In 356 oxide cells both constants were a median 2% above those of a method in VASP, whose static constant erred by about 25% against measured oxides. That one was 1.6 to 1.8 times too high for five of nine films with much La or Zr, and only 0.4 to 0.6 of the four highest measured constants, those of Nb₂O₅, SrTa₂O₆, LaLuO₃ and a bismuth borate.", "electronic_dielectric_constant": 4.01, "static_dielectric_constant": 24.1, "mean_born_charges_e": {"La": 4.06, "O": -2.45, "Si": 3.14}}, "run_times": ["r²SCAN+rVV10 relaxation, perturbation theory with a field and Allen–Feldman sums in our DFT code (101 atoms): 798 s on 16 vCPUs (AMD EPYC)."]}